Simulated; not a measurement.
{"formula": "LiCePo2", "space_group": "R-3m", "property": "electric field gradients and quadrupole couplings", "method": {"name": "r²SCAN+rVV10", "program": "dft", "known_error": "In our tests on 74 crystals, none a known magnet or with a U, 83 quadrupole couplings lay typically 10% from the measured ones, but small ones can be far off, and in four salts with nearly degenerate d orbitals Fe's Mössbauer splittings were mostly 1.6 to 3 times too large."}, "notes": ["The gradients are for atoms at rest. Vzz is the tensor's principal value of largest size. A coupling is the size of eQVzz/h, for the isotope's tabulated quadrupole moment Q (Stone, IAEA, INDC(NDS)-0833, 2021).", "Spin–orbit coupling is left out, which can move the gradients at and beside Ce and Po. In our tests it moved some heavy elements' by next to nothing, and Bi's in Bi₂Se₃ by over half.", "We haven't compared a gradient at Po with measurement, so the known error doesn't cover it.", "The gradients are those of the magnetic state, whose order, uneven filling of the orbitals or slight distortion can give a site a gradient or an asymmetry that the structure's symmetry forbids. Where it makes a site's atoms differ, the largest is given. An NQR line leaves out the hyperfine field of that order, which would split it.", "The remaining notes are on the crystal's structure and ground state.", "One compound that might be among its lowest competing phases, Ce₁₀Po₁₉ (structure by analogy, space group P4_2/n, with 58 atoms in its primitive cell), went uncalculated, so the energy above the hull may be too low.", "Nearly all the compounds of Po from which the hull is built are copies of like elements' compounds, so a missing competing phase is likelier than usual.", "r²SCAN leaves the 4f electron of trivalent Ce at the Fermi level, which can make an insulator a metal. A partly filled 4f shell has several states in r²SCAN, and a calculation can end in one that is up to 0.1 eV per atom above the lowest.", "With spin–orbit coupling a gap in r²SCAN+rVV10 is usually too narrow, so it needn't be nearer the real one than the gap without.", "r²SCAN+rVV10 can choose the wrong magnetic order, or give one to a crystal that really has none."], "caution": "The crystal's structure or ground state is in some doubt; see the notes after the results.", "values": {"sites": {"Li": {"Vzz_1e21_V_per_m2": 0.005, "asymmetry": 0.01, "Vzz_axis": "along c", "isotope": "7Li", "quadrupole_coupling_size_MHz": 0.0051, "highest_NQR_line_MHz": 0.0026}, "Ce": {"Vzz_1e21_V_per_m2": null}, "Po": {"Vzz_1e21_V_per_m2": -0.22, "asymmetry": 0.32}}}, "structure": {"cell": {"a": 4.588, "c": 21.631}, "sites": [["Li", "3a", 0, 0, 0], ["Ce", "3b", 0, 0, 0.5], ["Po", "6c", 0, 0, 0.255]], "relaxed_in": "r²SCAN+rVV10", "starting_structure": "a guess, made by putting other elements into another crystal's structure, with its cell estimated from like compounds, by learned potentials and a fit to DFT's volumes"}, "ground_state": {"method": "r²SCAN+rVV10", "program": "dft", "energy_above_hull_meV_per_atom": 1, "magnetic_order": "antiferromagnetic"}, "notes_on_the_results": {"notes": ["In 10²¹ V/m², Vzz comes out as +0.67 (asymmetry 0.13) at Ce. That isn't given as a value, since the f shell may be partly filled, and this calculation can't be relied on for which of its orbitals are filled.", "The remaining notes are on the crystal's structure and ground state.", "Beside the open 4f shell of trivalent Ce, the gap in r²SCAN+rVV10 usually opens at the 4f levels, and one of this size was typically a third of HSE06's in our tests."]}, "run_times": {"this_property": ["r²SCAN+rVV10 single point with electric field gradients (8 atoms, 160 k-points, spin-polarised): 99 s on 16 vCPUs (AMD EPYC)."]}}